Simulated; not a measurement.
{"formula": "Ge2S3", "space_group": "Pnma", "property": "refractive index and optical absorption", "method": {"name": "r²SCAN+rVV10 by independent particles, moved to HSE06's gap, without excitons, local fields, phonons or spin–orbit coupling", "program": "dft", "known_error": "In our tests on 54 crystals with direct gaps over 1.2 eV, it missed the refractive index measured below the gap by 3% on average, while Abbe numbers were about a quarter too high, and absorption near the edge was often only half the measured."}, "notes": ["Local fields would lower the index and the absorption most for light polarised perpendicular to its chains.", "Coordinates of k are in the reciprocal axes of the conventional cell."], "caution": "Some of these results are doubtful; see the notes after them.", "structure": {"cell": {"a": 8.741, "b": 3.472, "c": 13.639}, "sites": [["Ge", "4c", 0.0546, 0.25, 0.1631], ["Ge", "4c", 0.1523, 0.25, 0.5518], ["S", "4c", 0.025, 0.25, 0.3962], ["S", "4c", 0.1759, 0.25, -0.0011], ["S", "4c", 0.2664, 0.25, 0.709]], "relaxed_in": "r²SCAN+rVV10", "starting_structure": "a guess, made by putting other elements into another crystal's structure, and relaxing or resizing it with learned potentials"}, "values": {"refractive_index_at_long_wavelengths": 3.02, "electronic_permittivity": 9.14, "refractive_index_at_589_nm": 3.36, "refractive_index_at_589_nm_by_polarisation": {"along a": 3.29, "along b": 3.43, "along c": 3.38}, "birefringence_at_long_wavelengths": 0.068, "birefringence_at_589_nm": 0.138, "abbe_number": null, "onset_of_direct_absorption_at_1_per_μm_eV": 1.25, "onset_above_band_gap_eV": 0.26, "onset_of_direct_absorption_at_10_per_μm_eV": 2.46, "direct_absorption_at_589_nm_per_μm": 4.6, "efficiency_of_an_ideal_solar_cell_0.5_μm_thick_by_direct_absorption_percent": 23.7}, "measured": ["Measured on Ge2S3 (amorphous): refractive index 2.3 (infrared).", "Measured on Ge40S60 (amorphous): refractive index 2.3 (glass).", "Measured on Ge40S60 (amorphous): refractive index 2.3."], "ground_state": {"method": "r²SCAN+rVV10", "program": "dft", "energy_above_hull_meV_per_atom": 83, "magnetic_order": "none"}, "notes_on_the_results": {"notes": ["Every transition is moved up by 0.45 eV, which makes the least direct gap 1.11 eV, as in HSE06. The band gap in HSE06 is 0.99 eV, and without phonons nothing is absorbed between the two.", "The transition across r²SCAN+rVV10's least direct gap, at a point near k = (0.25, 0, 0), is forbidden or nearly so: its Kane energy 2|p|²/m is under 0.01 eV. The first transition at that point whose mean Kane energy is 1 eV or more lies 2.16 eV higher.", "The polarisations' onsets lie close together: their spread, from where one reaches 1 per μm to where all do, is 0.08 eV.", "Up to 8 eV, the mean ε₂, smoothed, has peaks of 6.7 at 3.0 eV and 15 at 5.3 eV.", "Light of 589 nm lies above the direct gap, so the index there is the real part of a complex one, which we haven't tested and which can change fast with the wavelength. The mean index rises by 0.3416 from 656 to 486 nm, for an Abbe number of 6.9, which doesn't count, since the crystal absorbs at or near those wavelengths.", "Sunlight (AM1.5G) offers 48.9 mA/cm² above the band gap of 0.99 eV, of which a film 500 nm thick on a mirror, with no reflection at its front, absorbs 37.3 by direct transitions. With only the radiative loss of a perfect absorber with that gap, a film's efficiency would be 23.7%.", "The onsets share the error of HSE06's gap. In our tests on 27 semiconductors to which it gave under 1 eV, HSE06 missed the measured gap by 0.2 eV on average.", "The remaining notes are on the crystal's structure and ground state.", "At its size, the gap in r²SCAN+rVV10 is typically 20 to 40% too narrow, by our tests, and can be under half the real one."]}, "run_times": {"this_property": ["HSE06 single point with band energies (20 atoms, 32 k-points, bands at 7 k-points): 29 s on 32 vCPUs (AMD EPYC).", "r²SCAN+rVV10 single point with independent-particle optics, 2 runs (20 atoms, 84 k-points): 14 s (1 k-point for the optics, 29 empty bands) and 4.1 min (79 empty bands) on 16 vCPUs (AMD EPYC).", "Together these used 85 vCPU-minutes."]}}